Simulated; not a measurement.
{"formula": "Y2CoZn16", "space_group": "R3m", "property": "electric field gradients and quadrupole couplings", "method": {"name": "r²SCAN", "program": "dft", "known_error": "In our tests on 74 crystals, none a known magnet or with a U, 83 quadrupole couplings lay typically 10% from the measured ones, but small ones can be far off, and in four salts with nearly degenerate d orbitals Fe's Mössbauer splittings were mostly 1.6 to 3 times too large."}, "notes": ["The gradients are those of the magnetic state, whose order, uneven filling of the orbitals or slight distortion can give a site a gradient or an asymmetry that the structure's symmetry forbids.", "The remaining notes are on the crystal's structure and ground state.", "r²SCAN puts the magnetic metals Cr, Fe and Co too low in energy beside many of their compounds, so one that has been made can seem unstable, most of all where that element is among its competing phases.", "r²SCAN can give a metal moments that are too large, or that the real one lacks, and can choose the wrong order."], "caution": "Some of these results are doubtful; see the notes after them.", "values": {"sites": null}, "structure": {"cell": {"a": 8.831, "c": 12.926}, "sites": [["Y", "3a", 0, 0, 0], ["Y", "3a", 0, 0, 0.3318], ["Co", "3a", 0, 0, 0.5668], ["Zn", "3a", 0, 0, 0.7625], ["Zn", "9b", 0.1613, 0.8387, 0.4959], ["Zn", "9b", 0.1641, 0.8359, 0.1484], ["Zn", "9b", 0.171, 0.829, 0.8447], ["Zn", "18c", 0.0428, 0.3759, 0.329]], "relaxed_in": "r²SCAN", "starting_structure": "a calculated one from the Alexandria database"}, "ground_state": {"method": "r²SCAN", "program": "dft", "energy_above_hull_meV_per_atom": 26, "magnetic_order": "antiferromagnetic"}, "notes_on_the_results": {"notes": ["The gradients are for atoms at rest. Vzz is the tensor's principal value of largest size, in 10²¹ V/m², and η its asymmetry. C_Q is the size of eQVzz/h, for ⁵⁹Co, which has spin 7/2 and Q = +420 mb (Stone, IAEA, INDC(NDS)-0833, 2021). A site's number counts its element's sites in the structure's order. None is given as a value, since a gradient at Co didn't settle.", "The gradient at Co didn't settle, since its Vzz of about +3.67 changes by 4.08 on a coarser mesh of k-points.", "Vzz at other sites: Y1 −0.02, Y2 −1.75, Zn1 −4.11, Zn2 +1.28, Zn3 +2.37 (with η = 0.87, so of unsure sign), Zn4 +1.86, Zn5 −2.46. Vzz at Y1 and Zn2 is unsure, since it changes much with the k-points.", "At another element's site that isn't called unsure, a coarser mesh of k-points may change the gradient by up to a quarter, or by 0.04 × 10²¹ V/m² where it is small."]}, "run_times": {"this_property": ["r²SCAN single point with electric field gradients, 2 runs (38 atoms, spin-polarised): 1.9 min (108 k-points) and 3.9 min (200 k-points) on 16 vCPUs (AMD EPYC)."]}}